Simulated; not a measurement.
{"formula": "Ca2CuZn5", "space_group": "Cmcm", "property": "Bader charges", "method": {"name": "r²SCAN, with Bader's analysis of the density", "program": "our DFT code", "known_error": "In our tests on over 100 crystals, our DFT code's and VASP's mean charges of an element differed by 0.01 e in the median, and by about 0.3 e at most, in perchlorates, where our DFT code's match a calculation with all the electrons."}, "notes": ["Sites are numbered by element in the order of the structure's list, and are given only where an element's atoms differ by 0.05 e or more.", "A Bader charge is not an oxidation state: in a salt it's usually smaller, and in an alloy it also counts how the atoms share the space.", "Our own script averages the atoms' charges, and gives any maximum of the density on a bond between two like atoms of a non-metal or metalloid to those atoms.", "Electrons between the atoms, as in an electride, count as an atom's unless the density has a maximum there."], "values": {"mean_charges_e": {"Ca": 1.38, "Cu": -0.81, "Zn": -0.39}, "charges_of_unlike_sites_e": {"Ca1": 1.41, "Ca2": 1.36, "Zn1": -0.25, "Zn2": -0.4, "Zn3": -0.45}, "mean_basin_volumes_Å3": {"Ca": 14.4, "Cu": 25.0, "Zn": 19.8}}, "structure": {"cell": {"a": 4.332, "b": 15.85, "c": 8.885}, "sites": [["Ca", "4a", 0, 0, 0], ["Ca", "4c", 0, 0.1985, 0.25], ["Cu", "4c", 0, 0.5594, 0.25], ["Zn", "4c", 0, 0.4034, 0.25], ["Zn", "8f", 0, 0.1847, 0.6095], ["Zn", "8f", 0, 0.3492, 0.5229]], "relaxed_in": "r²SCAN", "starting_structure": "a calculated one from the Alexandria database"}, "ground_state": {"method": "r²SCAN", "program": "our DFT code", "energy_above_hull_meV_per_atom": 62, "magnetic_order": "none"}, "run_times": {"this_property": ["Our DFT code, r²SCAN single point with Bader charges (16 atoms, 288 k-points): 28 s on 16 vCPUs (Intel Xeon)."]}}